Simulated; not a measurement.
{"formula": "CuGeF6", "space_group": "P-1", "property": "band gap and magnetic moments under pressure", "method": {"name": "r²SCAN, from cells of slightly less and more volume with the shape and atoms relaxed, at 0 K", "program": "dft", "known_error": "In our tests of r²SCAN on nine mostly stiff crystals without moments, the gap's dE/d ln V was on average 1.0 eV from the measured one and its dE/dP 7 meV per GPa, though a soft crystal's error per GPa can be many times that, and those tests say nothing of a magnet's slopes."}, "notes": ["The remaining notes are on the crystal's structure and ground state.", "r²SCAN can choose the wrong magnetic order, or give one to a crystal that really has none."], "caution": "Some of these results are doubtful; see the notes after them.", "structure": {"cell": {"a": 4.829, "b": 4.955, "c": 5.164, "alpha": 63.11, "beta": 89.73, "gamma": 61.68}, "sites": [["Cu", "1a", 0, 0, 0], ["Ge", "1f", 0.5, 0, 0.5], ["F", "2i", 0.1356, 0.1262, 0.256], ["F", "2i", 0.2555, 0.1334, 0.7389], ["F", "2i", 0.4169, 0.4373, 0.2783]], "relaxed_in": "r²SCAN", "starting_structure": "a calculated one, made by putting other elements into a structure from the Materials Project or the Crystallography Open Database and relaxing it with the learned potential PET-OMat"}, "values": {"gap_slope_with_pressure_meV_per_GPa": -14.0, "gap_slope_with_log_volume_eV": 0.46, "least_direct_gap_slope_with_log_volume_eV": 0.45, "log_moment_slope_with_log_volume": -0.02, "hydrostatic_bulk_modulus_GPa": 32.7}, "ground_state": {"method": "r²SCAN", "program": "dft", "energy_above_hull_meV_per_atom": 0, "band_gap_eV": 1.24, "magnetic_order": "antiferromagnetic"}, "notes_on_the_results": {"notes": ["With 2% less and more volume (steps of 0.02 in ln V), and the shape and atoms relaxed, in the same magnetic order, the pressure changes by +0.71 and −0.60 GPa, which is a bulk modulus of 32.7 GPa. Each 1% of volume changes a by 0.43%, b by 0.56% and c by 0.13%, and the angles too.", "The r²SCAN gap changes by −10 meV when squeezed and by +8 meV when stretched, so dE/d ln V is 0.46 eV and dE/dP is −14.0 meV per GPa.", "The least direct gap changes by −10 meV when squeezed and by +8 meV when stretched, so its dE/d ln V is 0.45 eV and its dE/dP is −13.8 meV per GPa.", "The integral of the spin density's size, which is 0.13 μB per atom, changes by +0.04% when squeezed and by −0.05% when stretched, so d ln m/d ln V is −0.02.", "A slope of under 1 eV in the volume is within the method's error, so even its sign is unsure.", "The remaining notes are on the crystal's structure and ground state.", "Without a U, the gap in r²SCAN of a compound with moments on an open d shell can be several times too narrow."]}, "run_times": {"this_property": ["r²SCAN relaxation in a fixed cell, 11 runs (16 atoms, 224 k-points, spin-polarised): from 31 s (3 steps) to 45 s (6 steps) on 16 vCPUs (AMD EPYC), summing to 7.0 min.", "r²SCAN single point with band energies, 3 runs (16 atoms, 224 k-points, bands at 91 k-points, spin-polarised): 22 to 28 s each on 16 vCPUs (AMD EPYC), summing to 75 s.", "Together these used 2.2 vCPU-hours."]}}